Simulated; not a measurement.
{"title": "Selective deposition: ZnEt₂ [diethylzinc] on a layer of the inhibitor SiMe₃(NMe₂) [(dimethylamino)trimethylsilane] on amorphous HfO₂ with 6.7 OH per nm²", "layer": {"each_molecule_binds_by": "SiMe₃(NMe₂) + H* → SiC₃H₉* + C₂H₇N", "note": "The layer is taken as given here, whether or not it would form and last at a process's temperature."}, "notation": "A star marks what is bound to the surface, and an inhibitor's group is written as its formula in square brackets.", "series": [{"series": "Selective deposition: ZnEt₂ [diethylzinc] on a layer of SiMe₃(NMe₂) [(dimethylamino)trimethylsilane] on each surface", "what_changes": "the surface"}, {"series": "Selective deposition: each precursor on a layer of SiMe₃(NMe₂) [(dimethylamino)trimethylsilane] on amorphous HfO₂ with 6.7 OH per nm²", "what_changes": "the precursor"}, {"series": "Selective deposition: ZnEt₂ [diethylzinc] on a layer of each inhibitor on amorphous HfO₂ with 6.7 OH per nm²", "what_changes": "the inhibitor"}], "method": {"slab": "The slab was cut from a glass that the learned potential PET-MAD-S 1.6 quenched from the melt, and that r²SCAN+rVV10 relaxed to zero stress. Its lower part is held, and carries three split water molecules. That potential placed the water, and annealed the slab, and r²SCAN+rVV10 then chose among several forms. Learned potentials proposed the layer's packing. For this record DFT relaxed all but the 49 held atoms of the slab's 141 (Hf₂₈Si₃C₉H₃₈O₆₃), in a periodic cell of 11.05 by 10.82 Å at 92° (1.19 nm²) that is 30 Å high. Those atoms and that height are the full layer's.", "dft": "Plane-wave PAW DFT, with a cutoff of 540 eV (around which the plane waves fade out), the Γ point alone, Gaussian smearing of 0.01 eV and a dipole correction. Each gas is one molecule in a box, at the same cutoff. Structures were converged on r²SCAN+rVV10's own forces, to 0.05 eV/Å, or at worst 0.1, unless a doubt says otherwise, by our optimiser, in which a learned potential only chooses the next point. Each energy is then a single point with a search for lower electronic states, magnetic ones included. The values in HSE06-D3(BJ), optB88-vdW, rev-vdW-DF2 and ωB97M-V are such single points on r²SCAN+rVV10's structures, and not those methods' own minima or saddles.", "search": "The structures were proposed by the potential PET-MAD (PET-MAD-S 1.6, learned from r²SCAN without spin), with D3(BJ) added. For binding, the whole precursor was dropped on the layer from up to 32 starts, and the lowest were briefly annealed with the layer. A reaction's own start counts as bound too, unless the potential's way in to it has a hump that would hinder it. A lower start behind such a hump is noted, or listed as a reaction if it binds by over 1.8 eV. Each search's energies count from the lowest, in DFT, of a few forms of the layer alone, among them any lower one that it had itself made. These reactions were searched, unless a note says otherwise: the sort that is fastest on the clean face and up to two others, at the roomiest places that the layer leaves, and the likeliest of a few sorts of attack on the inhibitor. For each, the precursor was lowered into the layer from up to 32 starts, held with its bonds half made, and annealed. The lowest structures were climbed to saddles, or scanned along those bonds. Where the top was low, the precursor was also drawn back out by stages, to look for a higher point on its way in. DFT then converged the best path's top and its products, but didn't follow the path between them. A saddle has a negative curvature in DFT along the reacting bonds, and may have soft unstable motions besides. Where none was reached, the top is a structure that springs held, without the springs' energy, which can lie above or below the true saddle. Where the way in has a top too, the values are for the one whose free energy at 500 K is estimated to be higher, and each rate takes whichever is higher by its own method and temperature. A second learned potential also annealed some of the best structures, and its structure is used where DFT found that clearly lower. A lower pose or path, or another reaction altogether, may exist.", "states": "All of these are r²SCAN+rVV10's, unless a key names another method. An atom's number is its place in the cell, and a bonded neighbour is any atom within about 1.3 times the sum of the covalent radii, which at a saddle can be a mere contact. Energies count from the surface before the step, with any arriving gas far away. A slab's gap and edges are those of the whole thin slab at its k-points, surface states and underside included, so they aren't the material's own. The dipole is the whole cell's, and is positive where its positive end is on top. The room above a site is the mean distance to the inhibitors' nearest heavy atom from points 1.5, 3 and 4.5 Å above it, each counted up to 6 Å. Positions are those of the precursor and the atoms that hold it, with the vacuum along +z.", "rates": "Rates are by transition-state theory, from each named method's energies on r²SCAN+rVV10's structures, with a value for each temperature. The spread is the range of the methods' logarithms. rev-vdW-DF2 and optB88-vdW are close kin, so their agreement shows little. Gases are ideal, with their translation, rigid rotation, symmetry number and spin. Calculated vibrations are r²SCAN+rVV10's harmonic ones, of the whole molecule and of the surface's light atoms that it engages. A small imaginary one counts as real, and any under 50 cm⁻¹ is raised to that. Estimated vibrations come from a rule of ours, which turns a gas's rigid motions into soft vibrations and is fitted to calculated ones, so their prefactors are only typical ones. On 919 calculated states, most of them outside that fit, it misses the free energy's thermal part by 12% on average (about 13-fold in a rate at 280 °C), and by far more with bulky ligands, so it's shifted to match a like calculated state where there is one. For a bulky precursor that is bonded or reacting on an insulator's layer, that shift instead comes from fits of ours to how tightly its structure is held, made on about 4,000 calculated states. With each face left out in turn, they miss those states' thermal part by 5% on average (about threefold in a rate at 250 °C). They're less sure in the most crowded states, and at a top that is no saddle. Every site is taken to cover 0.2 nm², to match the calculated one, to ignore its neighbours and to trap each molecule that strikes it while it's empty. Desorption follows from that by detailed balance. “At once” marks a constant over kT/h, about 10¹³ s⁻¹, where this theory fails and no spread is given. A reaction's rate is how fast an unreacted site is converted for good, if that were its only reaction. A product can fall back until its by-product leaves, or until a further step uses it up, which is assumed to take a second. Only the time that a site spends unreacted is counted, so a rate can exceed that step's. The rate includes the wait for a molecule, so it can't exceed the collisions, and methods that all reach that limit may still differ on the barrier. Tunnelling, other conformers and a weakly bound molecule's free gliding are left out, so the spread isn't the whole error. These are single steps on an ideal face, and not rates of growth."}, "known_errors": ["This method's transition states missed our check against measurements: r²SCAN+rVV10 put 18 of 19, mostly of small molecules on silicon and metals, lower against the gas than experiments do, and was off by 0.38 eV on average (76% of their mean size, or 3.7 decades in a rate at 250 °C), and rev-vdW-DF2 by 0.30 eV (59%). A second check judged r²SCAN+rVV10's mean errors by pass marks that we fixed beforehand. Its measurements are mostly of small molecules, and its desorptions mostly of weakly bound ones, near 200 K. The 55 free-energy barriers to desorption from metals were 22% off, mostly too high, which passes, but is no better than guessing one value for all (rev-vdW-DF2 was 30% off, mostly too low, and misses). Without Au and Ag r²SCAN+rVV10's error is 32%, which would miss. The 31 on bare oxides and graphite were 18% off, which passes (rev-vdW-DF2 was 29% off, and misses). The 20 prefactors of desorption were 1.5 decades off, mostly too high, which only just passes, but is no better than guessing one value for all. The 16 free-energy barriers to a first reaction on metals were 26% off, mostly too low, which misses (rev-vdW-DF2 was 26% off, mostly too low, and misses). The 14 free-energy barriers to a layer's decomposition on metals were 51% off, mostly too high, which misses, and is no better than guessing one value for all (rev-vdW-DF2 was 50% off, and misses). The worst was four times too high, in a perfect layer that left its fragments no free site, and 3 more layers gave no value. The 10 chances that a precursor reacts at a collision were 4.2 decades off, too high in 8, which misses, and is no better than guessing one value for all (rev-vdW-DF2 was 4.0 decades off, too high in 8, and misses). About half of those references are our estimates from the dose that saturates a face, whereas the calculation is for its best site. The 12 chances that H₂ or CH₄ reacts at a collision with a metal were 1.6 decades off, too high in 12, which passes (rev-vdW-DF2 was 1.0 decades off, too high in 10, and passes). The 43 full layers' densities were 27% off, which misses. On metals the outcome was right for 42 of 43 molecules that react on heating, and 18 of 27 that leave whole, which misses. Another 5 of its slowest cases hadn't ended. No rate was checked for a precursor of Mo, Ru or Hf, on a native oxide, or for any precursor on a layer.", "The layer is one packing in a small periodic cell, on an ideal slab, and a missing molecule repeats in every cell. A real layer has a range of gaps, and boundaries and dirt, and can spread aside to make room. A co-reactant can also change it, as by hydrolysing a silane's remaining ligands. So these numbers don't say whether a real film grows. No barrier in a layer has been checked against a measurement.", "Forty cases on layers were searched again, from another seed and with twice the effort. In r²SCAN+rVV10, 76 bound states moved by 0.06 eV on average (5% of the binding), and three were lower by 0.2 to 0.9 eV. 126 reactions' tops moved by 0.15 eV (13% of their mean distance from the gas's level): 12 were lower by 0.2 to 1.3 eV, and 14 higher by 0.2 to 1.0. So the fastest rate at 250 °C moved over a hundredfold on 17 of 75 faces. Both searches share their potentials and their rules for sites, and can miss the same path.", "Outside the rates, energies are electronic ones, extrapolated to no smearing, with no zero-point, thermal or entropy terms and no spin–orbit coupling. They hold for this slab and coverage, and the slab's size wasn't varied for this case.", "These are calculated steps on ideal slabs, and no forecast of whether or where a film grows, even where the methods agree. A rule that we built on such steps called 22 of 50 published cases of selective deposition rightly (44%), where always saying “no selectivity” gets 25."], "doubts": ["This is one patch of 1.2 nm² of one glass, whose sites differ from each other and from other patches'."], "on_the_full_layer": {"the_layer_alone": {"room_above_the_roomiest_site_Å": 3.7, "gap_eV": {"r²SCAN+rVV10": 4.37, "HSE06-D3(BJ)": 5.39}, "band_edges_from_the_vacuum_eV": {"r²SCAN+rVV10": {"highest_filled": -5.53, "lowest_empty": -1.16}, "HSE06-D3(BJ)": {"highest_filled": -6.22, "lowest_empty": -0.83}}, "dipole_e_Å": 0.61}, "binding": {"value": {"quantity": "adsorption energy of the whole precursor, which is negative where it binds", "eV": {"r²SCAN+rVV10": -0.65, "HSE06-D3(BJ)": -0.66, "optB88-vdW": -0.71, "rev-vdW-DF2": -0.46, "ωB97M-V": -0.68}, "agreement": "The slab's 5 methods with dispersion agree on the sign, and span 0.25 eV, or 38% of r²SCAN+rVV10's value."}, "held_by": "no bond or hydrogen bond, going by distances", "shortest_distances_Å": {"its Zn to an inhibitor's H": 2.57}, "height_of_its_Zn_above_the_undisturbed_layer's_highest_heavy_atom_Å": -0.3, "bader_charge_of_the_bound_molecule_e": -0.01}, "reactions": [{"sort": "exchange of its Et with the face's O–H", "equation": "O–H* + ZnEt₂ → O–ZnEt* + C₂H₆", "outcome": "DFT converged a saddle, which in the learned potential leads from the whole precursor to the products. On the way in between the inhibitors, the potential found no hump that lay above both its own top of the reaction and a level 1.1 eV under the gas.", "values": [{"quantity": "energy of the saddle, from the layer and the gas apart", "eV": {"r²SCAN+rVV10": -0.1, "HSE06-D3(BJ)": -0.09, "optB88-vdW": -0.03, "rev-vdW-DF2": 0.26, "ωB97M-V": -0.03}, "agreement": "The slab's 5 methods with dispersion disagree on the sign, and span 0.36 eV, about a value near zero."}, {"quantity": "barrier, from the bound precursor to the saddle", "eV": {"r²SCAN+rVV10": 0.56, "HSE06-D3(BJ)": 0.57, "optB88-vdW": 0.68, "rev-vdW-DF2": 0.72, "ωB97M-V": 0.66}, "agreement": "The slab's 5 methods with dispersion span 0.16 eV, or 29% of r²SCAN+rVV10's value."}, {"quantity": "that top less the same reaction's on the clean face, each from its own reactants apart, in its own cell and at its own best site, which needn't be the same one", "eV": {"r²SCAN+rVV10": 0.36, "HSE06-D3(BJ)": 0.36, "optB88-vdW": 0.28, "rev-vdW-DF2": 0.44, "ωB97M-V": 0.24}, "agreement": "The slab's 5 methods with dispersion agree on the sign, and span 0.20 eV, or 56% of r²SCAN+rVV10's value."}, {"quantity": "reaction energy with all the products on the surface, from the layer and the gas apart", "eV": {"r²SCAN+rVV10": -1.87, "HSE06-D3(BJ)": -1.91, "optB88-vdW": -1.9, "rev-vdW-DF2": -1.57, "ωB97M-V": -1.93}, "agreement": "The slab's 5 methods with dispersion agree on the sign, and span 0.36 eV, or 19% of r²SCAN+rVV10's value."}, {"quantity": "reaction energy with its last product in the gas, from the layer and the gas apart", "eV": {"r²SCAN+rVV10": -1.65, "HSE06-D3(BJ)": -1.67, "optB88-vdW": -1.6, "rev-vdW-DF2": -1.38, "ωB97M-V": -1.67}, "agreement": "The slab's 5 methods with dispersion agree on the sign, and span 0.29 eV, or 18% of r²SCAN+rVV10's value."}], "states": [{"state": "the reaction's top", "energy_eV": -0.1, "lengths_Å": {"H95–C144": 1.51, "Zn142–O94": 2.75, "O94–H95": 1.14, "Zn142–C144": 2.14}, "height_of_its_Zn_above_the_undisturbed_layer's_highest_heavy_atom_Å": -3.3, "bonded_neighbours_Å": {"O94": "H95 1.14, Hf84 2.06, Hf55 2.10", "H95": "O94 1.14", "Zn142": "C151 1.96, C144 2.14, O83 2.00", "C144": "H148 1.10, H149 1.10, C143 1.53, Zn142 2.14"}, "bader_charges_e": {"O94": -1.31, "H95": 0.51, "Zn142": 0.95, "C144": -0.38}, "gap_eV": {"r²SCAN+rVV10": 3.4, "HSE06-D3(BJ)": 4.34}, "dipole_e_Å": 0.31}, {"state": "the products on the surface", "energy_eV": -1.87, "lengths_Å": {"H95–C144": 1.09, "Zn142–O94": 1.94, "O94–H95": 3.71, "Zn142–C144": 4.36}, "height_of_its_Zn_above_the_undisturbed_layer's_highest_heavy_atom_Å": -3.4, "bonded_neighbours_Å": {"O94": "Zn142 1.94, Hf84 2.04, Hf55 2.09", "H95": "C144 1.09", "Zn142": "C151 1.93, O94 1.94, O83 2.09", "C144": "H148 1.09, H149 1.09, H95 1.09, C143 1.52"}, "bader_charges_e": {"O94": -1.32, "H95": 0.0, "Zn142": 1.03, "C144": 0.04}, "gap_eV": {"r²SCAN+rVV10": 4.34, "HSE06-D3(BJ)": 5.33}, "dipole_e_Å": 0.4}, {"state": "the surface without what leaves", "energy_eV": -1.65, "lengths_Å": {"Zn142–O94": 1.98}, "height_of_its_Zn_above_the_undisturbed_layer's_highest_heavy_atom_Å": -3.5, "bonded_neighbours_Å": {"O94": "Zn142 1.98, Hf84 2.03, Hf55 2.09", "Zn142": "C151 1.94, O94 1.98, O83 2.04"}, "bader_charges_e": {"O94": -1.32, "Zn142": 1.03}, "gap_eV": {"r²SCAN+rVV10": 4.32, "HSE06-D3(BJ)": 5.29}, "dipole_e_Å": 0.39}], "positions_Å": {"the reaction's top": "Hf55 4.16 4.92 16.95; O83 1.01 8.60 16.00; Hf84 1.97 6.73 15.33; O94 2.86 6.56 17.18; H95 2.82 7.46 17.88; Zn142 1.01 8.43 17.99; C143 3.12 7.87 20.18; C144 2.96 8.61 18.85; H145 2.16 7.64 20.63; H146 3.65 6.93 20.02; H147 3.69 8.44 20.92; H148 3.93 8.78 18.36; H149 2.61 9.64 19.05; C150 -0.29 9.09 20.52; C151 -0.30 8.05 19.40; H152 -0.64 10.07 20.17; H153 -0.94 8.81 21.36; H154 0.71 9.25 20.93; H155 0.01 7.08 19.81; H156 -1.31 7.91 19.02"}}, {"sort": "an attack across the Si–O bond that anchors the inhibitor", "equation": "O–[C₃H₉Si]* + ZnEt₂ → O–ZnEt* + [C₃H₉Si]Et", "outcome": "DFT converged a saddle, which in the learned potential leads from the whole precursor to the products. On the way in between the inhibitors, the potential found no hump that lay above both its own top of the reaction and a level 1.1 eV under the gas.", "values": [{"quantity": "energy of the saddle, from the layer and the gas apart", "eV": {"r²SCAN+rVV10": 1.52, "HSE06-D3(BJ)": 1.57, "optB88-vdW": 1.6, "rev-vdW-DF2": 1.86, "ωB97M-V": 1.46}, "agreement": "The slab's 5 methods with dispersion agree on the sign, and span 0.40 eV, or 26% of r²SCAN+rVV10's value."}, {"quantity": "barrier, from the bound precursor to the saddle", "eV": {"r²SCAN+rVV10": 2.18, "HSE06-D3(BJ)": 2.24, "optB88-vdW": 2.32, "rev-vdW-DF2": 2.32, "ωB97M-V": 2.15}, "agreement": "The slab's 5 methods with dispersion span 0.17 eV, or 8% of r²SCAN+rVV10's value."}, {"quantity": "reaction energy with all the products on the surface, from the layer and the gas apart", "eV": {"r²SCAN+rVV10": -0.79, "HSE06-D3(BJ)": -0.86, "optB88-vdW": -0.8, "rev-vdW-DF2": -0.53, "ωB97M-V": -0.8}, "agreement": "The slab's 5 methods with dispersion agree on the sign, and span 0.33 eV, or 42% of r²SCAN+rVV10's value."}, {"quantity": "reaction energy with its last product in the gas, from the layer and the gas apart", "eV": {"r²SCAN+rVV10": -0.02, "HSE06-D3(BJ)": 0.1, "optB88-vdW": 0.19, "rev-vdW-DF2": 0.12, "ωB97M-V": 0.1}, "agreement": "The slab's 5 methods with dispersion lie on both sides of zero, and span 0.21 eV."}], "states": [{"state": "the reaction's top", "energy_eV": 1.52, "lengths_Å": {"Si103–C144": 2.17, "Zn142–O97": 2.12, "Si103–O97": 1.84, "Zn142–C144": 2.31}, "height_of_its_Zn_above_the_undisturbed_layer's_highest_heavy_atom_Å": -3.0, "other_changes_among_the_surface's_own_bonds": "O51–Hf55 formed, and Hf24–O51 parted", "bonded_neighbours_Å": {"O97": "Si103 1.84, Zn142 2.12, Hf55 2.23, Hf79 2.24", "Si103": "O97 1.84, C112 1.90, C108 1.92, C104 1.95, C144 2.17", "Zn142": "C151 1.96, C144 2.31, O97 2.12, O94 2.27", "C144": "H148 1.09, H149 1.11, C143 1.53, Si103 2.17, Zn142 2.31"}, "bader_charges_e": {"O97": -1.5, "Si103": 2.94, "Zn142": 1.02, "C144": -0.54}, "gap_eV": {"r²SCAN+rVV10": 3.08, "HSE06-D3(BJ)": 4.0}, "dipole_e_Å": 0.1}, {"state": "the products on the surface", "energy_eV": -0.79, "lengths_Å": {"Si103–C144": 1.88, "Zn142–O97": 1.96, "Si103–O97": 4.1, "Zn142–C144": 3.83}, "height_of_its_Zn_above_the_undisturbed_layer's_highest_heavy_atom_Å": -3.4, "bonded_neighbours_Å": {"O97": "Zn142 1.96, Hf55 2.07, Hf79 2.07", "Si103": "C108 1.87, C104 1.88, C112 1.88, C144 1.88", "Zn142": "C151 1.94, O97 1.96, O78 2.05", "C144": "H149 1.10, H148 1.10, C143 1.53, Si103 1.88"}, "bader_charges_e": {"O97": -1.32, "Si103": 2.92, "Zn142": 1.04, "C144": -0.69}, "gap_eV": {"r²SCAN+rVV10": 4.36, "HSE06-D3(BJ)": 5.36}, "dipole_e_Å": 0.32}, {"state": "the surface without what leaves", "energy_eV": -0.02, "lengths_Å": {"Zn142–O97": 1.97}, "height_of_its_Zn_above_the_undisturbed_layer's_highest_heavy_atom_Å": -3.4, "bonded_neighbours_Å": {"O97": "Zn142 1.97, Hf79 2.07, Hf55 2.07", "Zn142": "C151 1.93, O97 1.97, O78 2.04"}, "bader_charges_e": {"O97": -1.33, "Zn142": 1.03}, "gap_eV": {"r²SCAN+rVV10": 4.33, "HSE06-D3(BJ)": 5.27}, "dipole_e_Å": 0.31}]}], "not_searched": ["The clean face's reaction ZnEt₂ → ZnEt* + Et* wasn't searched here."], "rates": {"celsius": [150, 250, 350], "gas_pressure_Pa": 10, "log10_collisions_with_a_site_per_second": [4.4, 4.3, 4.3], "the_whole_molecule": {"vibrations": "estimated", "entropy_of_adsorption_J_per_mol_K_at_250_C_and_1_bar": -170, "desorption": {"log10_prefactor_per_second_at_250_C": 17.0, "arrhenius_activation_energy_eV_at_250_C": {"r²SCAN+rVV10": 0.54, "optB88-vdW": 0.6, "HSE06-D3(BJ)": 0.55, "ωB97M-V": 0.57}, "log10_rate_constant_per_second": {"r²SCAN+rVV10": [10.6, 11.8, 12.6], "rev-vdW-DF2": [12.8, "at once", "at once"], "optB88-vdW": [9.8, 11.2, 12.1], "HSE06-D3(BJ)": [10.4, 11.7, 12.5], "ωB97M-V": [10.2, 11.5, 12.4], "spread": [3.0, null, null]}}, "log10_share_of_sites_taken_if_it_did_not_react": {"r²SCAN+rVV10": [-6.2, -7.5, -8.3], "rev-vdW-DF2": [-8.4, -9.3, -9.9], "optB88-vdW": [-5.5, -6.9, -7.8], "HSE06-D3(BJ)": [-6.0, -7.4, -8.2], "ωB97M-V": [-5.8, -7.2, -8.1], "spread": [2.9, 2.4, 2.1]}}, "reactions": [{"equation": "O–H* + ZnEt₂ → O–ZnEt* + C₂H₆", "vibrations": "calculated and estimated", "over_its_transition_state_from_the_bound_molecule": {"log10_prefactor_per_second_at_250_C": 11.0, "arrhenius_activation_energy_eV_at_250_C": {"r²SCAN+rVV10": 0.44, "rev-vdW-DF2": 0.6, "optB88-vdW": 0.57, "HSE06-D3(BJ)": 0.45, "ωB97M-V": 0.54}, "log10_rate_constant_per_second": {"r²SCAN+rVV10": [5.8, 6.8, 7.5], "rev-vdW-DF2": [3.8, 5.2, 6.1], "optB88-vdW": [4.3, 5.6, 6.4], "HSE06-D3(BJ)": [5.6, 6.7, 7.4], "ωB97M-V": [4.6, 5.8, 6.7], "spread": [2.0, 1.6, 1.4]}}, "log10_reverse_rate_constant_per_second": {"r²SCAN+rVV10": [-7.7, -3.9, -1.4], "rev-vdW-DF2": [-8.2, -4.4, -1.7], "optB88-vdW": [-8.7, -4.8, -2.1], "HSE06-D3(BJ)": [-8.1, -4.2, -1.6], "ωB97M-V": [-9.1, -5.1, -2.4], "spread": [1.4, 1.2, 1.0]}, "desorption_of_its_by_product": "at once", "log10_chance_that_a_colliding_molecule_reacts_before_it_leaves": {"r²SCAN+rVV10": [-4.8, -5.0, -5.2], "rev-vdW-DF2": [-9.0, -8.4, -8.0], "optB88-vdW": [-5.5, -5.7, -5.7], "HSE06-D3(BJ)": [-4.8, -5.0, -5.2], "ωB97M-V": [-5.6, -5.7, -5.7], "spread": [4.2, 3.4, 2.8]}, "log10_rate_per_site_per_second_if_it_were_the_only_reaction": {"r²SCAN+rVV10": [-0.4, -0.7, -0.9], "rev-vdW-DF2": [-4.6, -4.1, -3.7], "optB88-vdW": [-1.2, -1.3, -1.4], "HSE06-D3(BJ)": [-0.4, -0.7, -0.9], "ωB97M-V": [-1.2, -1.4, -1.4], "spread": [4.2, 3.4, 2.8]}}, {"equation": "O–[C₃H₉Si]* + ZnEt₂ → O–ZnEt* + [C₃H₉Si]Et, where the inhibitor's group is in square brackets", "vibrations": "estimated", "over_its_transition_state_from_the_bound_molecule": {"log10_prefactor_per_second_at_250_C": 10.8, "log10_rate_constant_per_second": {"r²SCAN+rVV10": [-15.0, -10.1, -6.7], "rev-vdW-DF2": [-16.7, -11.4, -7.9], "optB88-vdW": [-16.7, -11.4, -7.8], "HSE06-D3(BJ)": [-15.7, -10.6, -7.2], "ωB97M-V": [-14.6, -9.8, -6.5], "spread": [2.1, 1.6, 1.4]}}, "log10_rate_per_site_per_second_if_it_were_the_only_reaction": {"r²SCAN+rVV10": [-21.2, -17.5, -15.0], "rev-vdW-DF2": [-25.1, -20.7, -17.7], "optB88-vdW": [-22.1, -18.3, -15.7], "HSE06-D3(BJ)": [-21.7, -18.0, -15.4], "ωB97M-V": [-20.5, -17.0, -14.6], "spread": [4.6, 3.7, 3.1]}}]}}, "on_the_layer_with_one_molecule_missing": {"the_layer_alone": {"room_above_the_roomiest_site_Å": 4.4, "gap_eV": {"r²SCAN+rVV10": 4.3, "HSE06-D3(BJ)": 5.35}, "band_edges_from_the_vacuum_eV": {"r²SCAN+rVV10": {"highest_filled": -5.66, "lowest_empty": -1.35}, "HSE06-D3(BJ)": {"highest_filled": -6.36, "lowest_empty": -1.01}}, "dipole_e_Å": 0.49}, "binding": {"value": {"quantity": "adsorption energy of the whole precursor, which is negative where it binds", "eV": {"r²SCAN+rVV10": -0.98, "HSE06-D3(BJ)": -1.13, "optB88-vdW": -0.98, "rev-vdW-DF2": -0.72, "ωB97M-V": -1.04}, "agreement": "The slab's 5 methods with dispersion agree on the sign, and span 0.41 eV, or 42% of r²SCAN+rVV10's value."}, "held_by": "bonding of its Zn to the face's O", "shortest_distances_Å": {"its Zn to the face's O": 2.16}, "height_of_its_Zn_above_the_undisturbed_layer's_highest_heavy_atom_Å": -2.8, "bader_charge_of_the_bound_molecule_e": -0.04}, "reactions": [{"sort": "exchange of its Et with the face's O–H", "equation": "O–H* + ZnEt₂ → O–ZnEt* + C₂H₆", "outcome": "DFT converged a saddle, which in the learned potential leads from the whole precursor to the products. On the way in between the inhibitors, the potential found no hump that lay above both its own top of the reaction and a level 1.1 eV under the gas.", "values": [{"quantity": "energy of the saddle, from the layer and the gas apart", "eV": {"r²SCAN+rVV10": -0.71, "HSE06-D3(BJ)": -0.77, "optB88-vdW": -0.66, "rev-vdW-DF2": -0.41, "ωB97M-V": -0.56}, "agreement": "The slab's 5 methods with dispersion agree on the sign, and span 0.36 eV, or 51% of r²SCAN+rVV10's value."}, {"quantity": "barrier, from the bound precursor to the saddle", "eV": {"r²SCAN+rVV10": 0.27, "HSE06-D3(BJ)": 0.36, "optB88-vdW": 0.31, "rev-vdW-DF2": 0.31, "ωB97M-V": 0.48}, "agreement": "The slab's 5 methods with dispersion span 0.21 eV, or 78% of r²SCAN+rVV10's value."}, {"quantity": "that top less the same reaction's on the clean face, each from its own reactants apart, in its own cell and at its own best site, which needn't be the same one", "eV": {"r²SCAN+rVV10": -0.26, "HSE06-D3(BJ)": -0.32, "optB88-vdW": -0.36, "rev-vdW-DF2": -0.23, "ωB97M-V": -0.29}, "agreement": "The slab's 5 methods with dispersion agree on the sign, and span 0.13 eV, or 50% of r²SCAN+rVV10's value."}, {"quantity": "reaction energy with all the products on the surface, from the layer and the gas apart", "eV": {"r²SCAN+rVV10": -2.22, "HSE06-D3(BJ)": -2.32, "optB88-vdW": -2.23, "rev-vdW-DF2": -1.87, "ωB97M-V": -2.26}, "agreement": "The slab's 5 methods with dispersion agree on the sign, and span 0.45 eV, or 20% of r²SCAN+rVV10's value."}, {"quantity": "reaction energy with its last product in the gas, from the layer and the gas apart", "eV": {"r²SCAN+rVV10": -1.81, "HSE06-D3(BJ)": -1.91, "optB88-vdW": -1.78, "rev-vdW-DF2": -1.57, "ωB97M-V": -1.84}, "agreement": "The slab's 5 methods with dispersion agree on the sign, and span 0.34 eV, or 19% of r²SCAN+rVV10's value."}], "states": [{"state": "the reaction's top", "energy_eV": -0.71, "lengths_Å": {"H103–C132": 1.43, "Zn130–O77": 2.79, "O77–H103": 1.23, "Zn130–C132": 2.12}, "height_of_its_Zn_above_the_undisturbed_layer's_highest_heavy_atom_Å": -2.6, "bonded_neighbours_Å": {"O77": "H103 1.23, Hf73 2.04, Hf74 2.19", "H103": "O77 1.23", "Zn130": "C139 1.96, C132 2.12, O99 1.98", "C132": "H136 1.10, H137 1.10, C131 1.53, Zn130 2.12"}, "bader_charges_e": {"O77": -1.33, "H103": 0.45, "Zn130": 0.97, "C132": -0.38}, "gap_eV": {"r²SCAN+rVV10": 4.1, "HSE06-D3(BJ)": 5.04}, "dipole_e_Å": 0.55}, {"state": "the products on the surface", "energy_eV": -2.22, "lengths_Å": {"H103–C132": 1.09, "Zn130–O77": 1.93, "O77–H103": 3.25, "Zn130–C132": 3.49}, "height_of_its_Zn_above_the_undisturbed_layer's_highest_heavy_atom_Å": -3.0, "bonded_neighbours_Å": {"O77": "Zn130 1.93, Hf73 2.04, Hf74 2.16", "H103": "C132 1.09", "Zn130": "O77 1.93, O99 2.00, C139 1.96", "C132": "H137 1.09, H136 1.09, H103 1.09, C131 1.52"}, "bader_charges_e": {"O77": -1.34, "H103": -0.01, "Zn130": 1.05, "C132": 0.03}, "gap_eV": {"r²SCAN+rVV10": 4.21, "HSE06-D3(BJ)": 5.18}, "dipole_e_Å": 0.51}, {"state": "the surface without what leaves", "energy_eV": -1.81, "lengths_Å": {"Zn130–O77": 1.93}, "height_of_its_Zn_above_the_undisturbed_layer's_highest_heavy_atom_Å": -3.0, "bonded_neighbours_Å": {"O77": "Zn130 1.93, Hf73 2.03, Hf74 2.17", "Zn130": "O77 1.93, O99 2.00, C139 1.95"}, "bader_charges_e": {"O77": -1.34, "Zn130": 1.04}, "gap_eV": {"r²SCAN+rVV10": 4.2, "HSE06-D3(BJ)": 5.09}, "dipole_e_Å": 0.48}], "positions_Å": {"the reaction's top": "Hf73 7.56 11.00 15.17; Hf74 4.59 12.21 15.97; O77 6.24 10.98 16.72; O99 6.93 7.33 17.22; H103 6.05 10.23 17.67; Zn130 7.46 8.96 18.22; C131 5.49 10.82 19.83; C132 5.56 9.63 18.87; H133 4.69 10.74 20.56; H134 6.43 10.93 20.38; H135 5.34 11.75 19.28; H136 4.60 9.48 18.35; H137 5.68 8.70 19.45; C138 10.15 8.02 18.90; C139 9.34 9.30 18.63; H140 10.10 7.33 18.05; H141 11.21 8.25 19.06; H142 9.80 7.49 19.78; H143 9.39 9.96 19.50; H144 9.79 9.85 17.80"}}, {"sort": "an attack across the Si–O bond that anchors the inhibitor", "equation": "O–[C₃H₉Si]* + ZnEt₂ → O–ZnEt* + [C₃H₉Si]Et", "outcome": "DFT converged a saddle, which in the learned potential leads from the whole precursor to the products. On the way in between the inhibitors, the potential found no hump that lay above both its own top of the reaction and a level 1.1 eV under the gas.", "values": [{"quantity": "energy of the saddle, from the layer and the gas apart", "eV": {"r²SCAN+rVV10": 1.06, "HSE06-D3(BJ)": 1.06, "optB88-vdW": 1.22, "rev-vdW-DF2": 1.41, "ωB97M-V": 1.08}, "agreement": "The slab's 5 methods with dispersion agree on the sign, and span 0.35 eV, or 33% of r²SCAN+rVV10's value."}, {"quantity": "barrier, from the bound precursor to the saddle", "eV": {"r²SCAN+rVV10": 2.04, "HSE06-D3(BJ)": 2.18, "optB88-vdW": 2.2, "rev-vdW-DF2": 2.13, "ωB97M-V": 2.12}, "agreement": "The slab's 5 methods with dispersion span 0.16 eV, or 8% of r²SCAN+rVV10's value."}, {"quantity": "reaction energy with all the products on the surface, from the layer and the gas apart", "eV": {"r²SCAN+rVV10": -0.35, "HSE06-D3(BJ)": -0.41, "optB88-vdW": -0.32, "rev-vdW-DF2": -0.15, "ωB97M-V": -0.29}, "agreement": "The slab's 5 methods with dispersion agree on the sign, and span 0.26 eV, or 74% of r²SCAN+rVV10's value."}, {"quantity": "reaction energy with its last product in the gas, from the layer and the gas apart", "eV": {"r²SCAN+rVV10": 0.06, "HSE06-D3(BJ)": 0.11, "optB88-vdW": 0.18, "rev-vdW-DF2": 0.15, "ωB97M-V": 0.13}, "agreement": "The slab's 5 methods with dispersion agree on the sign, and span 0.12 eV, about a value near zero."}], "states": [{"state": "the reaction's top", "energy_eV": 1.06, "lengths_Å": {"Si117–C132": 2.45, "Zn130–O102": 2.04, "Si117–O102": 1.8, "Zn130–C132": 2.12}, "height_of_its_Zn_above_the_undisturbed_layer's_highest_heavy_atom_Å": -2.2, "bonded_neighbours_Å": {"O102": "Si117 1.80, Hf55 1.99, Zn130 2.04", "Si117": "O102 1.80, C126 1.90, C122 1.92, C118 1.93", "Zn130": "C139 2.00, C132 2.12, O102 2.04, O99 2.07", "C132": "H137 1.09, H136 1.11, C131 1.53, Zn130 2.12"}, "bader_charges_e": {"O102": -1.46, "Si117": 2.89, "Zn130": 1.05, "C132": -0.46}, "gap_eV": {"r²SCAN+rVV10": 3.36, "HSE06-D3(BJ)": 4.26}, "dipole_e_Å": 0.14}, {"state": "the products on the surface", "energy_eV": -0.35, "lengths_Å": {"Si117–C132": 1.88, "Zn130–O102": 1.83, "Si117–O102": 3.98, "Zn130–C132": 3.64}, "height_of_its_Zn_above_the_undisturbed_layer's_highest_heavy_atom_Å": -1.9, "bonded_neighbours_Å": {"O102": "Zn130 1.83, Hf55 1.90", "Si117": "C126 1.87, C118 1.87, C122 1.88, C132 1.88", "Zn130": "O102 1.83, O99 2.09, C139 1.94", "C132": "H137 1.10, H136 1.10, C131 1.53, Si117 1.88"}, "bader_charges_e": {"O102": -1.26, "Si117": 2.93, "Zn130": 1.04, "C132": -0.68}, "gap_eV": {"r²SCAN+rVV10": 4.06, "HSE06-D3(BJ)": 5.0}, "dipole_e_Å": 0.42}, {"state": "the surface without what leaves", "energy_eV": 0.06, "lengths_Å": {"Zn130–O102": 1.82}, "height_of_its_Zn_above_the_undisturbed_layer's_highest_heavy_atom_Å": -1.7, "bonded_neighbours_Å": {"O102": "Zn130 1.82, Hf55 1.90", "Zn130": "O102 1.82, O99 2.12, C139 1.94"}, "bader_charges_e": {"O102": -1.26, "Zn130": 1.04}, "gap_eV": {"r²SCAN+rVV10": 4.22, "HSE06-D3(BJ)": 5.1}, "dipole_e_Å": 0.39}]}], "not_searched": ["The clean face's reaction ZnEt₂ → ZnEt* + Et* wasn't searched here."], "rates": {"celsius": [150, 250, 350], "gas_pressure_Pa": 10, "log10_collisions_with_a_site_per_second": [4.4, 4.3, 4.3], "the_whole_molecule": {"vibrations": "estimated", "entropy_of_adsorption_J_per_mol_K_at_250_C_and_1_bar": -178, "desorption": {"log10_prefactor_per_second_at_250_C": 17.4, "arrhenius_activation_energy_eV_at_250_C": {"r²SCAN+rVV10": 0.87, "rev-vdW-DF2": 0.61, "optB88-vdW": 0.87, "HSE06-D3(BJ)": 1.02, "ωB97M-V": 0.93}, "log10_rate_constant_per_second": {"r²SCAN+rVV10": [7.0, 9.0, 10.3], "rev-vdW-DF2": [10.1, 11.5, 12.5], "optB88-vdW": [7.1, 9.1, 10.4], "HSE06-D3(BJ)": [5.3, 7.6, 9.2], "ωB97M-V": [6.4, 8.5, 9.9], "spread": [4.8, 3.9, 3.3]}}, "log10_share_of_sites_taken_if_it_did_not_react": {"r²SCAN+rVV10": [-2.6, -4.7, -6.1], "rev-vdW-DF2": [-5.8, -7.2, -8.2], "optB88-vdW": [-2.7, -4.7, -6.1], "HSE06-D3(BJ)": [-1.0, -3.3, -4.9], "ωB97M-V": [-2.0, -4.2, -5.6], "spread": [4.8, 3.9, 3.3]}}, "reactions": [{"equation": "O–H* + ZnEt₂ → O–ZnEt* + C₂H₆", "vibrations": "calculated and estimated", "over_its_transition_state_from_the_bound_molecule": {"log10_prefactor_per_second_at_250_C": 12.6, "arrhenius_activation_energy_eV_at_250_C": {"r²SCAN+rVV10": 0.15, "rev-vdW-DF2": 0.19, "optB88-vdW": 0.2, "HSE06-D3(BJ)": 0.24, "ωB97M-V": 0.36}, "log10_rate_constant_per_second": {"r²SCAN+rVV10": [10.8, 11.1, 11.3], "rev-vdW-DF2": [10.3, 10.7, 11.0], "optB88-vdW": [10.2, 10.7, 11.0], "HSE06-D3(BJ)": [9.7, 10.3, 10.6], "ωB97M-V": [8.3, 9.1, 9.7], "spread": [2.5, 2.0, 1.6]}}, "log10_reverse_rate_constant_per_second": {"r²SCAN+rVV10": [-3.6, -0.4, 1.7], "rev-vdW-DF2": [-3.0, 0.0, 2.1], "optB88-vdW": [-4.2, -0.9, 1.3], "HSE06-D3(BJ)": [-4.0, -0.8, 1.4], "ωB97M-V": [-5.9, -2.3, 0.2], "spread": [2.9, 2.3, 1.9]}, "desorption_of_its_by_product": {"log10_prefactor_per_second_at_250_C": 15.2, "arrhenius_activation_energy_eV_at_250_C": {"r²SCAN+rVV10": 0.32, "optB88-vdW": 0.35, "HSE06-D3(BJ)": 0.32, "ωB97M-V": 0.33}, "log10_rate_constant_per_second": {"r²SCAN+rVV10": [11.4, 12.2, 12.7], "rev-vdW-DF2": [12.7, "at once", "at once"], "optB88-vdW": [11.0, 11.8, 12.3], "HSE06-D3(BJ)": [11.4, 12.2, 12.7], "ωB97M-V": [11.3, 12.0, 12.5], "spread": [1.7, null, null]}}, "log10_chance_that_a_colliding_molecule_reacts_before_it_leaves": {"r²SCAN+rVV10": [0.0, 0.0, 0.0], "rev-vdW-DF2": [-0.2, -0.9, -1.5], "optB88-vdW": [0.0, 0.0, -0.1], "HSE06-D3(BJ)": [0.0, 0.0, 0.0], "ωB97M-V": [0.0, -0.1, -0.4], "spread": [0.2, 0.9, 1.5]}, "log10_rate_per_site_per_second_if_it_were_the_only_reaction": {"r²SCAN+rVV10": [4.4, 4.3, 4.2], "rev-vdW-DF2": [4.1, 3.4, 2.8], "optB88-vdW": [4.4, 4.3, 4.2], "HSE06-D3(BJ)": [4.4, 4.3, 4.3], "ωB97M-V": [4.4, 4.2, 3.8], "spread": [0.3, 0.9, 1.5]}}, {"equation": "O–[C₃H₉Si]* + ZnEt₂ → O–ZnEt* + [C₃H₉Si]Et, where the inhibitor's group is in square brackets", "vibrations": "estimated", "over_its_transition_state_from_the_bound_molecule": {"log10_prefactor_per_second_at_250_C": 11.1, "log10_rate_constant_per_second": {"r²SCAN+rVV10": [-13.1, -8.5, -5.3], "rev-vdW-DF2": [-14.2, -9.4, -6.1], "optB88-vdW": [-15.0, -10.0, -6.6], "HSE06-D3(BJ)": [-14.8, -9.9, -6.5], "ωB97M-V": [-14.0, -9.2, -6.0], "spread": [1.9, 1.5, 1.3]}}, "log10_rate_per_site_per_second_if_it_were_the_only_reaction": {"r²SCAN+rVV10": [-15.7, -13.2, -11.4], "rev-vdW-DF2": [-20.0, -16.6, -14.3], "optB88-vdW": [-17.7, -14.7, -12.7], "HSE06-D3(BJ)": [-15.8, -13.2, -11.4], "ωB97M-V": [-16.0, -13.4, -11.6], "spread": [4.3, 3.4, 2.9]}}]}}, "run_times": ["annealing of the layer with the learned potential PET-MAD and D3(BJ), 2 runs (129 to 141 atoms): 707 to 1,006 s each on 16 vCPUs (AMD EPYC).", "search for the precursor's poses on the layer with the learned potential PET-MAD and D3(BJ), 2 runs (144 to 156 atoms): 647 to 727 s each on 16 vCPUs (Intel Xeon).", "search for the precursor's reaction in the layer with the learned potential PET-MAD and D3(BJ), 4 runs (144 to 156 atoms): 2,420 to 3,467 s each on 16 vCPUs (Intel Xeon).", "r²SCAN+rVV10 relaxation of a molecule in the DFT code, with the learned potential PET-MAD choosing the steps, 4 runs (8 to 20 atoms): 22 to 55 s each on 8 vCPUs (AMD EPYC).", "r²SCAN+rVV10 single point of a molecule in the DFT code, with a search for lower electronic states, 4 runs (8 to 20 atoms): 32 to 54 s each on 8 vCPUs (AMD EPYC).", "r²SCAN+rVV10 relaxation, with the learned potential PET-MAD choosing the steps, 22 runs (124 to 156 atoms): 34 to 180 s each on 16 vCPUs (AMD EPYC, Intel Xeon).", "anneals by molecular dynamics, and relaxations with a learned potential, and not DFT, 6 runs (144 to 156 atoms): 41 to 143 s each on one shared H100.", "r²SCAN+rVV10 single point, with a search for lower electronic states, 17 runs (124 to 156 atoms): 98 to 443 s each on 16 vCPUs (AMD EPYC, Intel Xeon).", "r²SCAN+rVV10 search for a saddle in the DFT code, with the learned potential PET-MAD choosing the steps, 4 runs (144 to 156 atoms): 117 to 433 s each on 16 vCPUs (AMD EPYC, Intel Xeon).", "rev-vdW-DF2 single point, with a search for lower electronic states, 3 runs (129 to 141 atoms): 79 to 128 s each on 16 vCPUs (AMD EPYC, Intel Xeon).", "optB88-vdW single point, with a search for lower electronic states, 3 runs (129 to 141 atoms): 93 to 143 s each on 16 vCPUs (AMD EPYC, Intel Xeon).", "HSE06-D3(BJ) single point, with a search for lower electronic states, 2 runs (129 to 141 atoms): 19 to 20 s each on one H200.", "ωB97M-V single point, with a search for lower electronic states (141 atoms): 46 s on one H100.", "rev-vdW-DF2 single point of a molecule in the DFT code, with a search for lower electronic states, 4 runs (8 to 20 atoms): 23 to 26 s each on 8 vCPUs (AMD EPYC).", "optB88-vdW single point of a molecule in the DFT code, with a search for lower electronic states, 4 runs (8 to 20 atoms): 23 to 26 s each on 8 vCPUs (AMD EPYC).", "HSE06-D3(BJ) single point of a molecule in the DFT code, with a search for lower electronic states, 4 runs (8 to 20 atoms): 26 to 37 s each on 8 vCPUs (AMD EPYC).", "ωB97M-V single point of a molecule in the DFT code, with a search for lower electronic states, 4 runs (8 to 20 atoms): 82 to 91 s each on 8 vCPUs (AMD EPYC, Intel Xeon).", "rev-vdW-DF2 single points on 7 structures in the DFT code, with a search for lower electronic states, 2 runs (144 to 156 atoms): 824 to 1,101 s each on 16 vCPUs (Intel Xeon).", "optB88-vdW single points on 7 structures in the DFT code, with a search for lower electronic states, 2 runs (144 to 156 atoms): 1,169 to 1,457 s each on 16 vCPUs (Intel Xeon).", "HSE06-D3(BJ) single points on 7 structures in the DFT code, with a search for lower electronic states, 2 runs (144 to 156 atoms): 4,641 to 5,962 s each on 16 vCPUs (Intel Xeon).", "ωB97M-V single points on 7 structures in the DFT code, with a search for lower electronic states, 2 runs (144 to 156 atoms): 15,093 to 19,108 s each on 16 vCPUs (Intel Xeon).", "r²SCAN+rVV10 force constants by finite differences in the DFT code, 6 runs (129 to 156 atoms): 475 to 2,056 s each on 16 vCPUs (Intel Xeon).", "r²SCAN+rVV10 force constants by finite differences in the DFT code (15 atoms): 476 s on 8 vCPUs (AMD EPYC).", "HSE06-D3(BJ) single point, with a search for lower electronic states (129 atoms): 1,352 s on 16 vCPUs (Intel Xeon).", "ωB97M-V single point, with a search for lower electronic states (129 atoms): 2,294 s on 16 vCPUs (Intel Xeon).", "ωB97M-V single point, with a search for lower electronic states (129 atoms): 46 s on one H200."]}